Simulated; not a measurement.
{"material": "amorphous SiO₂/largely crystalline HfO₂ with an oxide layer of 50% Nb and 50% W", "family": "dipole layers between amorphous silica and largely crystalline hafnia", "design": {"dopant": "W", "codopant": "Nb", "share": 50}, "added_cations_1e14_per_cm2": {"Nb": 3.63, "W": 3.63}, "method": "Learned potentials made this structure. NEP89 quenched the two films, and PET-MAD relaxed them, and then, with every mass set to 25 u, melted the middle of the stack at 5000 K, held it at 3200 K for 4.5 ps, cooled it to 1400 K in 9 ps and then to 100 K, and relaxed it. r²SCAN at 500 eV (PAW, Γ point, dipole correction) then relaxed it for up to 12 steps, towards 0.12 eV/Å. Atoms tagged 0 stayed where the potentials put them, and those tagged 2 moved as one body. The undoped stacks' and crystalline oxides' values were calculated beforehand in the DFT code, with the same PAW files. A threshold shift is the vacuum step of a blank, which is the same stack with a layer of HfO₂, less this stack's.", "check_against_measurements": "This method missed its check: for six elements, differences between mean shifts were 0.32 V off, where 0.25 was allowed and predicting no change gives 0.44. That supports a large change's direction, and not its size. The other quantities are unchecked. No measured shift was compared for Nb. No measured shift was compared for W.", "limits": "There is no silicon channel, gate metal or fixed charge, and the layer was put at the interface by hand. The potentials have no explicit long-range electrostatics. PET-MAD's energies favour large dipoles more than r²SCAN's do, so it probably exaggerates differences between layers. The slab's free faces can set its gap. The melt's height is fixed by an assumed volume for each oxide, which the added thickness mostly repeats.", "note": "This is one small glass. Its step scatters from glass to glass by 0.6 to 1.2 V, depending on the layer, so only the mean of many is a prediction. A state's shares are as the DFT code divides it among the atoms, and another division would give other shares.", "zero_of_the_shifts": "The blank only adds HfO₂ to HfO₂, which should shift nothing, yet its vacuum step lies 0.26 ± 0.05 V from that of the stack with no layer, for an unknown cause. So the zero of these shifts is unsure by about that much, and those from the blank were mostly more negative than the measured ones. This layer's mean shift is negative from the blank and positive from the stack with no layer, so the calculation doesn't show which way it moves a threshold.", "threshold_shift_of_all_cells_V": {"mean": -0.251, "standard_error": 0.067, "cells": 125, "mean_from_the_stack_with_no_layer": 0.015}, "r2SCAN": {"vacuum_step_hafnia_less_silica_eV": -1.955, "slab_gap_eV": 3.269, "highest_filled_state_shares": {"Si": 0.01, "O": 0.95, "Hf": 0.02, "W": 0.01, "Nb": 0.02}, "lowest_empty_state_shares": {"Si": 0.02, "O": 0.34, "Hf": 0.01, "W": 0.18, "Nb": 0.45}, "threshold_shift_V": 0.536, "largest_force_left_eV_per_angstrom": 0.111, "dopants": {"Nb": {"effective_coordination_number": 5.33, "oxygen_bond_angstrom": 1.957, "share_of_its_oxygens_on_Si": 0.3, "share_of_its_oxygens_on_Hf": 0.43}, "W": {"effective_coordination_number": 4.02, "oxygen_bond_angstrom": 1.796, "share_of_its_oxygens_on_Si": 0.18, "share_of_its_oxygens_on_Hf": 0.29}}, "Si_O_Si_bridges": 43, "oxygens_on_one_Si": 10, "O_O_bonds": 0}, "structure_from_the_learned_potentials": {"cell_angstrom": [10.5, 10.5, 30.0], "elements": "Si O O Si Si Si Si O O Si Si O Si O O O O O O Si O O Si O O O O Si O Si O Si O O O O O O Si O O O Si O Si O Si Si O Si O Si Si O O Si O O O O O O O Si O Si O O O O O O O O O Hf Hf Hf O O O Hf O Hf O Hf O Hf Hf Hf O O O Hf O O Hf Hf O O Hf Hf O O O Hf O O Hf O O Hf O O O O O Hf Hf O O Hf O O Hf O O Hf Hf O O O O O O O O O O O Hf O O O O O W O O O Nb O O O O O O O O W O O O O W W Nb O O Nb Nb O O O", "tags": "000110000011010101110110011001011111011101001111100011011110010010101010121212222212222122112112112121211122111211212122112212222111211211211122111111111111111111111111111111", "positions_angstrom": [[0.76, 0.581, 5.817], [4.452, 4.374, 7.982], [8.65, 3.185, 6.706], [2.99, 3.268, 13.478], [9.587, 4.355, 10.507], [4.683, 7.5, 6.516], [5.706, 1.906, 5.909], [0.191, 9.733, 6.523], [2.17, 0.05, 5.164], [8.631, 1.666, 6.116], [6.165, 6.929, 10.538], [4.627, 7.383, 10.278], [9.533, 9.768, 7.666], [10.434, 5.419, 15.114], [4.379, 6.017, 5.903], [7.638, 9.086, 17.526], [1.183, 1.844, 6.742], [0.864, 10.348, 11.347], [0.587, 4.938, 10.947], [7.846, 2.232, 11.999], [5.341, 3.475, 5.644], [5.288, 9.973, 9.474], [5.258, 4.023, 11.459], [3.704, 10.429, 7.419], [3.813, 7.754, 7.872], [3.29, 10.298, 11.82], [8.895, 5.728, 11.157], [9.352, 4.511, 7.309], [2.787, 3.875, 6.006], [1.228, 5.873, 14.203], [4.206, 8.718, 5.526], [7.731, 3.787, 14.665], [10.353, 9.785, 9.067], [4.574, 6.429, 15.37], [7.973, 2.651, 13.56], [0.941, 2.966, 15.005], [7.197, 1.58, 5.366], [10.213, 8.009, 15.255], [3.242, 4.384, 9.087], [6.022, 5.469, 11.29], [8.646, 0.603, 7.359], [4.044, 3.946, 10.394], [1.56, 3.396, 6.953], [2.054, 3.38, 8.498], [3.309, 7.4, 9.347], [2.165, 4.693, 13.638], [10.395, 6.363, 11.462], [1.919, 0.4, 12.494], [2.234, 8.56, 9.76], [7.62, 7.162, 7.665], [9.89, 1.242, 5.123], [4.726, 0.668, 8.449], [4.525, 0.159, 10.828], [2.225, 2.022, 12.695], [8.622, 8.436, 7.662], [0.777, 9.15, 10.241], [7.038, 6.814, 9.156], [4.045, 1.383, 9.791], [4.41, 3.742, 12.805], [9.582, 4.357, 8.906], [0.354, 4.46, 6.674], [0.025, 7.795, 10.757], [4.675, 0.869, 5.189], [4.265, 4.461, 6.358], [1.353, 10.248, 13.89], [3.661, 10.243, 5.794], [2.66, 5.903, 9.283], [8.454, 5.859, 7.08], [0.322, 6.585, 13.007], [5.608, 1.663, 7.526], [6.434, 2.854, 11.393], [6.298, 7.531, 6.778], [7.443, 6.643, 19.124], [6.58, 1.581, 24.874], [7.7, 8.731, 20.487], [5.142, 1.58, 23.349], [6.23, 1.77, 18.902], [10.397, 5.075, 23.344], [6.254, 10.329, 23.062], [9.025, 5.074, 24.813], [3.728, 6.835, 22.869], [10.392, 1.579, 23.346], [5.643, 8.668, 13.849], [5.14, 8.581, 23.354], [3.726, 10.333, 22.866], [7.727, 10.328, 24.446], [8.986, 3.32, 22.861], [3.529, 6.851, 20.759], [7.73, 6.828, 24.447], [7.731, 3.325, 24.444], [2.096, 3.104, 19.594], [4.956, 5.094, 21.212], [3.769, 8.585, 24.826], [0.953, 5.063, 19.493], [2.389, 5.172, 20.988], [8.98, 6.83, 22.862], [3.857, 10.229, 20.691], [8.884, 10.287, 20.784], [1.328, 8.58, 24.874], [2.461, 6.646, 18.85], [2.477, 6.83, 24.451], [8.724, 3.324, 20.72], [6.263, 3.328, 23.053], [10.199, 1.581, 21.182], [7.905, 6.85, 16.066], [3.628, 3.452, 20.809], [1.014, 3.327, 23.054], [6.586, 5.076, 24.874], [0.736, 1.612, 19.323], [8.741, 3.49, 15.934], [5.014, 2.019, 17.274], [2.479, 3.328, 24.448], [5.448, 10.374, 19.309], [4.957, 8.219, 17.425], [1.006, 6.83, 23.06], [4.929, 8.52, 21.173], [1.004, 10.331, 23.06], [8.834, 6.878, 20.677], [2.475, 10.331, 24.45], [9.021, 8.58, 24.817], [4.983, 6.691, 19.368], [6.205, 8.413, 18.92], [3.77, 1.58, 24.823], [3.735, 3.326, 22.865], [4.106, 6.406, 17.45], [6.255, 6.831, 23.063], [1.334, 5.077, 24.874], [10.391, 8.58, 23.346], [5.146, 5.077, 23.35], [0.759, 4.725, 17.453], [8.103, 5.207, 13.963], [10.36, 6.911, 19.29], [8.977, 10.33, 22.86], [5.046, 3.373, 19.45], [2.244, 0.298, 19.627], [6.581, 8.579, 24.877], [2.428, 8.548, 20.704], [7.62, 1.276, 17.371], [1.328, 1.583, 24.875], [4.53, 1.582, 21.224], [0.986, 8.646, 19.3], [5.675, 5.08, 17.619], [3.774, 5.079, 24.819], [9.02, 1.574, 24.819], [0.364, 1.98, 17.37], [2.007, 7.103, 14.98], [8.875, 6.777, 14.683], [7.672, 1.424, 20.448], [3.31, 4.565, 16.916], [10.145, 5.141, 21.18], [1.239, 9.054, 15.474], [8.272, 8.033, 13.529], [7.432, 3.536, 19.059], [7.628, 5.078, 21.019], [10.174, 8.588, 21.215], [10.095, 3.427, 19.35], [9.888, 10.366, 16.085], [9.038, 2.967, 11.129], [1.426, 9.017, 17.327], [4.101, 7.827, 14.337], [3.576, 2.734, 14.906], [6.838, 8.166, 11.41], [3.225, 9.176, 15.22], [8.062, 0.596, 12.078], [8.156, 10.366, 16.381], [0.053, 3.465, 16.37], [6.29, 5.054, 19.527], [10.14, 10.257, 19.194], [6.237, 3.789, 15.217], [7.03, 9.524, 12.735], [4.654, 3.491, 16.257], [5.667, 0.091, 11.969], [7.4, 10.312, 14.761], [3.466, 7.32, 12.826]]}, "structure_after_r2SCAN": {"cell_angstrom": [10.5, 10.5, 30.0], "elements": "Si O O Si Si Si Si O O Si Si O Si O O O O O O Si O O Si O O O O Si O Si O Si O O O O O O Si O O O Si O Si O Si Si O Si O Si Si O O Si O O O O O O O Si O Si O O O O O O O O O Hf Hf Hf O O O Hf O Hf O Hf O Hf Hf Hf O O O Hf O O Hf Hf O O Hf Hf O O O Hf O O Hf O O Hf O O O O O Hf Hf O O Hf O O Hf O O Hf Hf O O O O O O O O O O O Hf O O O O O W O O O Nb O O O O O O O O W O O O O W W Nb O O Nb Nb O O O", "tags": "000110000011010101110110011001011111011101001111100011011110010010101010121212222212222122112112112121211122111211212122112212222111211211211122111111111111111111111111111111", "positions_angstrom": [[0.76, 0.581, 5.817], [4.452, 4.374, 7.982], [8.65, 3.185, 6.706], [3.086, 3.27, 13.426], [9.64, 4.383, 10.494], [4.683, 7.5, 6.516], [5.706, 1.906, 5.909], [0.191, 9.733, 6.523], [2.17, 0.05, 5.164], [8.631, 1.666, 6.116], [6.187, 6.925, 10.51], [4.652, 7.375, 10.257], [9.533, 9.768, 7.666], [10.581, 5.432, 15.05], [4.379, 6.017, 5.903], [7.939, 9.08, 17.375], [1.183, 1.844, 6.742], [0.948, 10.402, 11.272], [0.645, 4.966, 10.904], [7.915, 2.235, 11.922], [5.341, 3.475, 5.644], [5.323, 9.972, 9.451], [5.325, 4.018, 11.404], [3.704, 10.429, 7.419], [3.813, 7.754, 7.872], [3.375, 10.265, 11.806], [8.954, 5.762, 11.132], [9.352, 4.511, 7.309], [2.787, 3.875, 6.006], [1.354, 5.896, 14.122], [4.206, 8.718, 5.526], [7.873, 3.809, 14.549], [10.362, 9.803, 9.056], [4.695, 6.434, 15.238], [8.029, 2.615, 13.492], [1.065, 2.987, 14.88], [7.197, 1.58, 5.366], [10.316, 8.015, 15.212], [3.246, 4.383, 9.087], [6.066, 5.476, 11.276], [8.646, 0.603, 7.359], [4.074, 3.948, 10.38], [1.56, 3.396, 6.953], [2.054, 3.38, 8.498], [3.326, 7.393, 9.343], [2.288, 4.715, 13.553], [10.456, 6.391, 11.411], [2.006, 0.417, 12.421], [2.262, 8.561, 9.748], [7.62, 7.162, 7.665], [9.89, 1.242, 5.123], [4.726, 0.668, 8.449], [4.6, 0.156, 10.816], [2.327, 2.031, 12.636], [8.622, 8.436, 7.662], [0.816, 9.178, 10.205], [7.055, 6.782, 9.142], [4.078, 1.382, 9.804], [4.517, 3.715, 12.766], [9.582, 4.357, 8.906], [0.354, 4.46, 6.674], [0.052, 7.84, 10.743], [4.675, 0.869, 5.189], [4.265, 4.461, 6.358], [1.438, 10.247, 13.8], [3.661, 10.243, 5.794], [2.668, 5.901, 9.285], [8.454, 5.859, 7.08], [0.426, 6.607, 12.947], [5.608, 1.663, 7.526], [6.514, 2.865, 11.302], [6.298, 7.531, 6.778], [7.706, 6.685, 18.966], [6.848, 1.632, 24.716], [7.972, 8.772, 20.328], [5.41, 1.631, 23.19], [6.483, 1.808, 18.749], [10.665, 5.127, 23.186], [6.522, 10.38, 22.903], [9.292, 5.125, 24.654], [3.996, 6.887, 22.711], [10.66, 1.631, 23.187], [5.775, 8.696, 13.79], [5.407, 8.632, 23.196], [3.994, 10.384, 22.708], [7.995, 10.38, 24.288], [9.254, 3.371, 22.703], [3.799, 6.906, 20.608], [7.998, 6.879, 24.288], [7.998, 3.376, 24.286], [2.353, 3.137, 19.464], [5.242, 5.139, 21.051], [4.036, 8.636, 24.668], [1.223, 5.108, 19.345], [2.673, 5.22, 20.828], [9.248, 6.881, 22.703], [4.128, 10.279, 20.528], [9.14, 10.336, 20.627], [1.596, 8.632, 24.715], [2.713, 6.714, 18.716], [2.745, 6.881, 24.292], [8.982, 3.362, 20.566], [6.531, 3.379, 22.895], [10.47, 1.623, 21.028], [7.979, 6.838, 15.9], [3.899, 3.498, 20.648], [1.281, 3.379, 22.895], [6.853, 5.127, 24.716], [0.996, 1.65, 19.168], [8.88, 3.518, 15.826], [5.263, 2.034, 17.132], [2.747, 3.379, 24.289], [5.716, 10.408, 19.157], [5.223, 8.261, 17.257], [1.274, 6.881, 22.902], [5.196, 8.572, 21.025], [1.272, 10.382, 22.902], [9.097, 6.922, 20.513], [2.743, 10.382, 24.292], [9.288, 8.631, 24.658], [5.247, 6.746, 19.221], [6.468, 8.452, 18.75], [4.038, 1.632, 24.664], [4.003, 3.378, 22.707], [4.345, 6.45, 17.316], [6.523, 6.882, 22.904], [1.601, 5.128, 24.715], [10.659, 8.632, 23.188], [5.414, 5.128, 23.191], [0.981, 4.749, 17.319], [8.311, 5.192, 13.821], [10.616, 6.952, 19.148], [9.244, 10.382, 22.701], [5.302, 3.416, 19.288], [2.509, 0.334, 19.468], [6.848, 8.63, 24.718], [2.703, 8.603, 20.567], [7.865, 1.288, 17.241], [1.596, 1.634, 24.717], [4.804, 1.627, 21.064], [1.241, 8.691, 19.184], [5.926, 5.134, 17.475], [4.042, 5.13, 24.66], [9.288, 1.626, 24.661], [0.537, 2.032, 17.249], [2.143, 7.126, 14.875], [9.015, 6.788, 14.565], [7.933, 1.469, 20.305], [3.536, 4.591, 16.882], [10.425, 5.193, 21.034], [1.368, 9.065, 15.372], [8.413, 8.028, 13.392], [7.691, 3.572, 18.909], [7.909, 5.128, 20.857], [10.446, 8.643, 21.063], [10.351, 3.479, 19.214], [10.141, 10.424, 15.961], [9.128, 2.99, 11.118], [1.625, 9.026, 17.213], [4.223, 7.855, 14.23], [3.682, 2.753, 14.86], [6.878, 8.173, 11.346], [3.347, 9.206, 15.114], [8.152, 0.6, 11.941], [8.406, 10.387, 16.248], [0.201, 3.516, 16.246], [6.558, 5.099, 19.359], [10.395, 10.306, 19.047], [6.37, 3.875, 15.077], [7.15, 9.534, 12.642], [4.836, 3.508, 16.148], [5.757, 0.126, 11.942], [7.616, 10.311, 14.647], [3.584, 7.356, 12.722]]}, "run_times": ["melt and quench of 2 cells with the learned potential PET-MAD, 64 runs (174 atoms): 2,181 to 5,642 s each on 4 vCPUs (AMD EPYC, Intel Xeon).", "r²SCAN relaxation, 128 runs (174 atoms): 111 to 949 s each on 16 vCPUs (AMD EPYC, Intel Xeon).", "HSE06 single point, 4 runs (174 atoms): 442 to 530 s each on 16 vCPUs (AMD EPYC)."]}